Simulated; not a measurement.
{"formula": "V2AlB6", "space_group": "P6/mmm", "property": "electric field gradients and quadrupole couplings", "method": {"name": "r²SCAN", "program": "dft", "known_error": "In our tests on 74 crystals, none a known magnet or with a U, 83 quadrupole couplings lay typically 10% from the measured ones, but small ones can be far off, and in four salts with nearly degenerate d orbitals Fe's Mössbauer splittings were mostly 1.6 to 3 times too large."}, "notes": ["The gradients are for atoms at rest. Vzz is the tensor's principal value of largest size. A coupling is the size of eQVzz/h, for the isotope's tabulated quadrupole moment Q (Stone, IAEA, INDC(NDS)-0833, 2021).", "The gradients are those of the magnetic state, whose order, uneven filling of the orbitals or slight distortion can give a site a gradient or an asymmetry that the structure's symmetry forbids. Where it makes a site's atoms differ, the largest is given. An NQR line leaves out the hyperfine field of that order, which would split it."], "caution": "Some of these results are doubtful; see the notes after them.", "values": {"sites": {"V": {"Vzz_1e21_V_per_m2": 0.63, "asymmetry": 0.0, "isotope": "51V", "quadrupole_coupling_size_MHz": 0.788, "highest_NQR_line_MHz": 0.169}, "Al": {"Vzz_1e21_V_per_m2": 0.39, "asymmetry": 0.0, "Vzz_axis": "along c", "isotope": "27Al", "quadrupole_coupling_size_MHz": 1.39, "highest_NQR_line_MHz": 0.418}, "B": {"Vzz_1e21_V_per_m2": 0.61, "asymmetry": 0.15, "isotope": "11B", "quadrupole_coupling_size_MHz": 0.603, "highest_NQR_line_MHz": 0.302}}}, "structure": {"cell": {"a": 5.157, "c": 3.127}, "sites": [["V", "2c", "1/3", "2/3", 0], ["Al", "1a", 0, 0, 0], ["B", "6k", 0.333, 0, 0.5]], "relaxed_in": "r²SCAN", "starting_structure": "a calculated one from the Alexandria database"}, "ground_state": {"method": "r²SCAN", "program": "dft", "energy_above_hull_meV_per_atom": 27, "magnetic_order": "antiferromagnetic"}, "notes_on_the_results": {"notes": ["By Löwdin's projections, Al's p orbital along the axis of Vzz holds 0.43 electrons, and the two across it 0.51 each on average. These counts move charge from anions to cations, so they compare only between sites with like neighbours, and to about 0.03 electron. In our tests an imbalance of under 0.2 electron followed the gradient poorly.", "At V and B, a coarser mesh of k-points may change the gradient by up to a quarter, or by 0.04 × 10²¹ V/m² where it is small.", "The remaining notes are on the crystal's structure and ground state.", "Only some starts reach its moments, and DFT often gives such a metal moments that the real one lacks, so this one's may not be real."]}, "run_times": {"this_property": ["r²SCAN single point with electric field gradients, 2 runs (18 atoms, spin-polarised): 12 s (1,470 k-points) and 14 s (800 k-points) on 16 vCPUs (AMD EPYC).", "r²SCAN single point (18 atoms, 800 k-points, spin-polarised): 14 s on 16 vCPUs (AMD EPYC).", "Together these used 11 vCPU-minutes."]}}